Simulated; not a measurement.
{"fragment": "Mo((CH3)3CN)2(N(CH3)2)2", "formula": "MoC12H30N4", "face": "Mo(110)", "about": "Part of a network of reactions for the thermal atomic layer deposition of Mo on itself. The slab was cut from the crystal at rev-vdW-DF2's lattice (a = 3.149 Å), and is 6.7 Å thick, with its lowest 50% of atoms held. In rev-vdW-DF2's tests of this slab with Cl, CO and an adatom, a finer k-mesh than the energies' moved an energy of adsorption by up to 0.03 eV (1.5%), a wider cell (where the site was the same) by 0.02 eV (0.8%), and more held layers by 0.02 eV (0.9%), where the percentages are of those energies' mean size. ", "method": "Plane-wave PAW DFT. rev-vdW-DF2 made the structures and vibrations, from starts that learned potentials proposed, and r²SCAN+rVV10, optB88-vdW and RPBE are single points on those structures. optB88-vdW is close kin to rev-vdW-DF2, so their agreement shows little, and RPBE has no dispersion, so it binds large fragments too weakly. A star marks what is adsorbed. Each fragment is alone in its cell on a clean face, where a film that grows is crowded and rough. Energies are electronic, with no zero-point energy unless they say so. The slab is Mo100, with its lowest 50 atoms held, in a cell of 1.75 nm² by 25 Å, with a dipole correction. Its k-mesh is 2×2 shifted for structures and 3×3 for energies, which are extrapolated from a Gaussian smearing of 0.2 eV. Each energy had a search for lower electronic states. rev-vdW-DF2's also tested for a magnet, and the other methods have spin only where it found one. Free molecules and solids were relaxed in rev-vdW-DF2 too, in cells and meshes of their own, and each method has one cutoff for them and the slab. Atoms count as bonded within 1.22 times the sum of their covalent radii plus 0.1 Å, and hollows of different stacking aren't told apart. Wavenumbers are with the slab held still, so by the reduced mass the stretch of a bond to one of its atoms is too low, by up to about half where that atom is much the lighter.", "search": "The learned potential PET-MAD relaxed 64 starts, which were made by bringing the free molecule down onto the face, and as that could put its centre on the slab, 48 more that were docked. It then tried 32 changes to the lowest. Another learned potential relaxed 96 more starts. DFT relaxed 2 of the proposed structures.", "known_errors": ["Against 9 binding energies of H, O and small molecules on Ru, Rh and Ir, derived from measurements, the mean absolute error was 0.33 eV (29% of the mean size) in rev-vdW-DF2, 0.49 (43%) in r²SCAN+rVV10, 0.33 (29%) in optB88-vdW and 0.29 (25%) in RPBE. In rev-vdW-DF2, all of them were too strong. RPBE's error is mostly that of NH₃ and two alkanes, which it binds too weakly or not at all. In rev-vdW-DF2, 7 differences between them of over 0.2 eV (0.61 on average) were 25% off, and 100% had the right sign. So rev-vdW-DF2 missed our pass mark (0.2 eV and 25%, with differences under 50% off and 85% right in sign). Trends between faces are barely tested. No measured case had a halogen, a precursor or a large ligand, or was on Mo or a compound.", "In all 26 whole reactions that were checked against tabulated enthalpies (of metal halides, carbonyls and RuO₄), all four methods put the way from the gaseous precursor to the film too far uphill, by a mean 1.6 to 1.9 eV a molecule (47% to 57% of the mean size). Their spread doesn't show this error, and how it's shared among the steps is unknown.", "A random 75 early fragments were searched again, about three times as hard and from another seed. In rev-vdW-DF2 that found a state over 0.1 eV lower (3% of a mean formation energy) in 6 of them, by at most 0.8 eV. The larger ones among them had had about 50 to 65 starts on PET-MAD, where later ones have 112."], "first_starts_that_became_something_else_on_PET-MAD": {"Mo((CH3)3CN)2(N(CH3)2)* + N(CH3)2*": 1}, "adsorption_energy_eV": {"reaction": "Mo((CH3)3CN)2(N(CH3)2)2(g) → Mo((CH3)3CN)2(N(CH3)2)2*", "rev-vdW-DF2": -4.68, "r²SCAN+rVV10": -5.28, "optB88-vdW": -4.69, "RPBE": -0.43, "range": "4.85 eV, 129% of their mean size (0.60 eV without RPBE)", "signs": "agree"}, "formation_energy_eV": {"reaction": "Mo(solid) + 12 CH4(g) + 4 NH3(g) → Mo((CH3)3CN)2(N(CH3)2)2* + 15 H2(g)", "rev-vdW-DF2": 5.84, "r²SCAN+rVV10": 6.72, "optB88-vdW": 5.44, "RPBE": 12.55, "range": "7.11 eV, 93% of their mean size (1.28 eV without RPBE)", "signs": "agree"}, "desorption": {"about": "Whole, by detailed balance with an ideal gas, assuming that every collision sticks with no barrier, on 15 sites a nm². It may react sooner. The adsorbate's atoms vibrate harmonically on a rigid slab, with imaginary modes and those under 50 cm⁻¹ raised to that, which understates the entropy of what is loosely bound.", "°C": [200, 300, 400], "rev-vdW-DF2_zero_point_change_on_adsorbing_eV": -0.04, "free_energy_of_adsorption_at_10_Pa_eV": {"rev-vdW-DF2": [-2.83, -2.43, -2.03], "r²SCAN+rVV10": [-3.43, -3.03, -2.63], "optB88-vdW": [-2.84, -2.43, -2.03]}, "log10_rate_constant_per_s": {"rev-vdW-DF2": [-26.5, -17.8, -11.6], "r²SCAN+rVV10": [-32.9, -23.0, -16.1], "optB88-vdW": [-26.6, -17.8, -11.7], "range": [6.4, 5.2, 4.5]}, "unbound_at_this_structure_or_too_weakly_bound_for_a_rate_in": ["RPBE"]}, "in_rev-vdW-DF2": {"bonded": "Mo to 4 Mo; N to 1 Mo (×4)", "bonds_to_the_slab_Å": {"Mo1–Mo(s)": [2.67, 2.67, 2.82, 2.82], "N15–Mo(s)": [1.98], "N29–Mo(s)": [1.98], "N34–Mo(s)": [2.21], "N43–Mo(s)": [2.21]}, "own_bonds_Å": {"C2–C6": 1.54, "C6–C7": 1.54, "C6–C11": 1.54, "Mo1–N15": 2.07, "C6–N15": 1.49, "C16–C20": 1.54, "C20–C21": 1.54, "C20–C25": 1.54, "Mo1–N29": 2.07, "C20–N29": 1.49, "Mo1–N34": 2.19, "C30–N34": 1.46, "N34–C35": 1.46, "Mo1–N43": 2.19, "C39–N43": 1.46, "N43–C44": 1.46}, "bader_charge_e": -1.57, "bader_charges_e": {"Mo1": 1.2, "C2": 0.02, "C6": 0.35, "C7": 0.01, "C11": 0.02, "N15": -1.12, "C16": 0.02, "C20": 0.35, "C21": 0.02, "C25": 0.01, "N29": -1.12, "C30": 0.28, "N34": -1.1, "C35": 0.28, "C39": 0.28, "N43": -1.1, "C44": 0.28}, "work_function_eV": {"clean": 4.84, "with_it": 3.55}, "d_band_centre_of_the_bonded_atoms_when_clean_eV": -0.2, "largest_move_of_a_slab_atom_Å": 0.36, "wavenumbers_cm-1": "57 61 64 73 82 87 106 123 134 137 175 179 181 182 198 200 201 204 226 238 243 246 255 261 262 266 274 276 284 292 294 333 335 337 343 360 361 403 405 423 431 493 495 509 511 527 531 533 554 761 767 879 880 882 883 903 903 907 928 929 937 986 987 999 999 1000 1001 1055 1056 1102 1103 1117 1118 1134 1137 1162 1163 1168 1169 1184 1186 1315 1315 1324 1326 1349 1350 1352 1354 1371 1373 1386 1387 1393 1394 1401 1403 1405 1406 1416 1421 1427 1435 1437 1438 1438 1446 1461 1472 1474 1482 2789 2792 2793 2796 2847 2850 2851 2852 2854 2855 2858 2859 2880 2881 2882 2883 2922 2925 2974 2975 2984 2986 2987 2990 2997 2998 3064 3064 3066 3067", "poses_and_their_eV_above_it_on_the_structures_mesh": [["Mo to 4 Mo; N to 1 Mo (×4)", 0.0], ["Mo to 4 Mo; N to 1 Mo (×3)", 0.14]], "structure_Å": "Mo1 0.00 0.00 2.16; C2 -2.46 3.25 3.55; H3 -3.14 3.58 4.36; H4 -2.88 3.64 2.60; H5 -1.49 3.71 3.72; C6 -2.42 1.71 3.52; C7 -1.71 1.19 4.78; H8 -1.71 0.09 4.81; H9 -2.21 1.54 5.70; H10 -0.66 1.54 4.82; C11 -3.89 1.26 3.53; H12 -4.03 0.18 3.66; H13 -4.39 1.57 2.59; H14 -4.43 1.77 4.35; N15 -1.69 1.19 2.33; C16 3.88 -1.24 3.55; H17 3.99 -0.17 3.73; H18 4.39 -1.50 2.60; H19 4.42 -1.77 4.36; C20 2.41 -1.72 3.52; C21 2.49 -3.26 3.52; H22 1.52 -3.75 3.63; H23 3.14 -3.59 4.34; H24 2.96 -3.61 2.58; C25 1.68 -1.23 4.78; H26 2.19 -1.59 5.69; H27 0.65 -1.60 4.80; H28 1.66 -0.13 4.82; N29 1.69 -1.19 2.33; C30 0.75 3.07 2.66; H31 0.65 3.12 3.76; H32 -0.27 3.25 2.24; H33 1.43 3.90 2.37; N34 1.27 1.79 2.20; C35 2.65 1.72 2.66; H36 2.73 1.65 3.76; H37 3.21 2.64 2.37; H38 3.16 0.83 2.24; C39 -0.75 -3.08 2.65; H40 0.27 -3.25 2.23; H41 -1.43 -3.90 2.36; H42 -0.65 -3.13 3.76; N43 -1.27 -1.79 2.20; C44 -2.65 -1.72 2.65; H45 -2.73 -1.65 3.76; H46 -3.15 -0.83 2.24; H47 -3.21 -2.64 2.36; Mo(s) -1.77 1.25 0.35; Mo(s) -0.95 -1.34 0.06; Mo(s) 0.95 1.35 0.06; Mo(s) 1.77 -1.25 0.35"}, "run_times": ["a search for a fragment's poses with the learned potential PET-MAD (147 atoms): 1,526 s on 16 vCPUs (AMD EPYC).", "relaxations with a learned potential, and not DFT (147 atoms): 36 s on one shared H100.", "rev-vdW-DF2 relaxation of a slab, 3 runs (100 to 147 atoms): 112 to 694 s each on 16 vCPUs (AMD EPYC).", "rev-vdW-DF2 single point on a slab, with a search for lower electronic states, 3 runs (100 to 147 atoms): 64 to 695 s each on 16 vCPUs (AMD EPYC).", "r²SCAN+rVV10 single point on a slab, with a search for lower electronic states, 2 runs (100 to 147 atoms): 253 to 304 s each on 16 vCPUs (AMD EPYC).", "optB88-vdW single point on a slab, with a search for lower electronic states, 2 runs (100 to 147 atoms): 78 to 102 s each on 16 vCPUs (AMD EPYC).", "RPBE single point on a slab, with a search for lower electronic states, 2 runs (100 to 147 atoms): 63 to 122 s each on 16 vCPUs (AMD EPYC).", "rev-vdW-DF2 force constants of an adsorbate by finite differences in the DFT code, 8 runs (147 atoms): 993 to 1,652 s each on 16 vCPUs (AMD EPYC)."]}